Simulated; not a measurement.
{"formula": "La2ZnIn3", "space_group": "Cm", "property": "magnetic moments under pressure", "method": {"name": "r²SCAN, from cells of slightly less and more volume with the shape and atoms relaxed, at 0 K", "program": "dft", "known_error": "In our tests of r²SCAN on three strongly magnetic metals, the net moment's fall with pressure was within 12% of the measured one in two of them, but three times too small in YFe₂, and in 29 crystals whose d ln m/d ln V was 1 or more, another meta-GGA found no magnetic order in half, and typically differed by a factor of two in the rest."}, "notes": ["The remaining notes are on the crystal's structure and ground state.", "r²SCAN can give a metal moments that are too large, or that the real one lacks, and can choose the wrong order."], "structure": {"cell": {"a": 11.519, "b": 4.872, "c": 7.902, "beta": 133.3}, "sites": [["La", "2a", 0, 0, 0], ["La", "2a", 0.0668, 0, 0.5656], ["Zn", "2a", 0.3638, 0, 0.5521], ["In", "2a", 0.3708, 0, 0.1722], ["In", "2a", 0.6818, 0, 0.9658], ["In", "2a", 0.707, 0, 0.4096]], "relaxed_in": "r²SCAN", "starting_structure": "a guess, made by putting other elements into another crystal's structure, and relaxing or resizing it with learned potentials"}, "values": {"log_moment_slope_with_log_volume": -0.37, "hydrostatic_bulk_modulus_GPa": 58.0}, "ground_state": {"method": "r²SCAN", "program": "dft", "energy_above_hull_meV_per_atom": 13, "magnetic_order": "ferromagnetic"}, "notes_on_the_results": {"notes": ["With 2% less and more volume (steps of 0.02 in ln V), and the shape and atoms relaxed, in the same magnetic order, the pressure changes by +1.21 and −1.11 GPa, which is a bulk modulus of 58.0 GPa. Each 1% of volume changes a by 0.36%, b by 0.29% and c by 0.43%, and the angles too.", "The integral of the spin density's size, which is 0.20 μB per atom, changes by +0.64% when squeezed and by −0.86% when stretched, so d ln m/d ln V is −0.37. The net moment changes by +0.008 and −0.010 μB per formula unit."]}, "run_times": {"this_property": ["r²SCAN relaxation in a fixed cell, 9 runs (6 atoms, 576 k-points, spin-polarised): from 45 s (2 steps) to 1.9 min (4 steps) on 16 vCPUs (AMD EPYC), summing to 9.5 min."]}}